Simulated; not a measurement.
{"formula": "Sc2RuPt3Si4", "space_group": "P-4m2", "property": "optical response and colour of a metal", "method": {"name": "r²SCAN", "program": "dft", "known_error": "In our tests on 21 metals, its reflectance near 633 nm missed the measured one by 4 percentage points in the median, but by 19 to 28 in copper, TiN and AuAl₂, and in an earlier test by 38 in VN."}, "notes": ["The spectrum is that of independent particles, without local fields or spin–orbit coupling. The free electrons' damping isn't calculated, but taken as 0.1 eV. The transitions between bands are smeared by 0.1 eV, and their lifetimes, which would smooth peaks and dips, are left out.", "A reflectance is a flat surface's at normal incidence, and the colour is that of its mirror reflection in daylight. They and ε are means over polarisations. The film is free-standing and has that mean ε, and the sunlight is AM1.5G. The sphere is far smaller than the wavelength, and a value for a range is a mean over photon energy.", "The lowest plasmon is taken as the first energy at which ε₁ rises through zero with an ε₂ under 2, or under 5 if that zero is sharp. The strongest peak of energy loss can lie far higher. Over 8 eV ε₁ often grazes zero, so the plasmon can be many eV wide, and another zero could have counted. Its energy hasn't been tested against measurement."], "values": {"unscreened_plasma_energy_of_free_electrons_eV": 3.87, "least_unscreened_plasma_energy_over_polarisations_eV": 2.54, "polarisation_of_plasmon_and_onset": "across c", "lowest_plasmon_eV": 19.81, "interband_onset_eV": null, "reflectance_percent": {"450 nm": 47, "550 nm": 51, "633 nm": 51, "650 nm": 51}, "permittivity_at_633_nm": {"ε1": 4.4, "ε2": 19}, "interband_ε2": {"0.5 eV": 38, "0.75 eV": 38, "1 eV": 25, "1.25 eV": 17, "1.5 eV": 21, "2 eV": 19, "3 eV": 14, "5 eV": 7.9}, "colour_CIELAB": {"L*": 77, "a*": -2, "b*": 4, "C*": 4}, "sunlight_absorbed_by_an_opaque_piece_percent": 46, "daylight_through_a_10_nm_film_percent": 24, "width_of_hyperbolic_range_eV": 0.0, "absorption_of_a_small_sphere_in_water_um2_per_um3": {"400 to 700 nm": 15, "700 to 1350 nm": 6.0}, "mean_interband_ε2_from_800_to_2500_nm": 28}, "structure": {"cell": {"a": 4.009, "c": 9.991}, "sites": [["Sc", "2g", 0, 0.5, 0.2452], ["Ru", "1a", 0, 0, 0], ["Pt", "1b", 0.5, 0.5, 0], ["Pt", "2g", 0, 0.5, 0.6342], ["Si", "1c", 0.5, 0.5, 0.5], ["Si", "1d", 0, 0, 0.5], ["Si", "2g", 0, 0.5, 0.8691]], "relaxed_in": "r²SCAN", "starting_structure": "a calculated one from the Alexandria database"}, "ground_state": {"method": "r²SCAN", "program": "dft", "energy_above_hull_meV_per_atom": 42, "magnetic_order": "none"}, "notes_on_the_results": {"notes": ["The free electrons' plasma energy is 3.87 eV (4.4 across c and 2.5 along c). The plasmon is given for light polarised across c, where the crystal conducts best. That polarisation's ε₁ first rises through zero at 1.11 eV, but with an ε₂ of 14 that is too damped to count as a plasmon. The lowest zero that is sharp, or has little loss, is the plasmon at 19.81 eV.", "For light polarised across c, the ε₂ of the transitions between bands is already over 1 at 0.3 eV, the lowest energy that is looked at, so no onset is given. A clear window, in which it stays under 1 just above the plasmon, is looked for only where the plasmon lies under 5 eV.", "At 633 nm, by axis, ε is 9.0 + 19i across c and −4.8 + 19i along c. Depending on the polarisation, it reflects 48% across c and 58% along c, a contrast of 10 points.", "The absorption of a small sphere of it in water has no strong, clear peak between 0.5 and 5 eV, but rises to 57 μm² per μm³ by 5 eV. The sphere's plasmon needs ε₁ near −3.5 and a small ε₂.", "From 3.87 eV to 5.71 eV, ε₁ is negative for one polarisation and positive for another, and that is the widest of several such stretches. But to count as hyperbolic it has to be larger in size than ε₂ in both, and no such range is 0.05 eV wide. Within that stretch it comes nearest at 5.28 eV, where ε is 0.79 + 7.3i across c and −2.0 + 7.0i along c."]}, "run_times": {"this_property": ["r²SCAN single point with independent-particle optics (10 atoms, 384 k-points, 192-point k-mesh for the optics, 135 bands, k·p interpolation between the k-points): 67 s on 4 vCPUs (AMD EPYC)."]}}